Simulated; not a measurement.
{"formula": "VSi2", "space_group": "P6_222", "property": "phonon-limited electrical resistivity", "method": {"name": "An attempt at harmonic phonons and their coupling to each spin's electrons by linear response in PBEsol, without spin–orbit coupling", "program": "dft", "known_error": "It leaves out magnons and disorder of the spins, and in our tests it gave 0.24 to 0.79 times the measured resistivities of seven magnets that are ordered at 300 K, and Fe's current a polarisation of 21%, against 77% measured in a film (arXiv:2412.20531)."}, "notes": ["It's in PBEsol since the DFT code's linear response in r²SCAN doesn't take magnets."], "caution": "The crystal's structure or ground state is in some doubt; see the notes after the results.", "structure": {"cell": {"a": 4.53, "c": 6.325}, "sites": [["V", "3c", 0.5, 0, 0], ["Si", "6i", 0.1626, 0.3252, 0]], "relaxed_in": "r²SCAN", "starting_structure": "a calculated one from the Materials Project"}, "values": {"resistivity_300K_microohm_cm": null}, "ground_state": {"method": "r²SCAN", "program": "dft", "energy_above_hull_meV_per_atom": 0, "magnetic_order": "ferromagnetic", "kind_of_order_is_decided_in_this_method": false}, "notes_on_the_results": {"notes": ["No value is given. PBEsol loses its moments, so the response would be of another state than the ground state's. Either state may be the real one.", "The remaining notes are on the crystal's structure and ground state.", "The magnetic order is undecided, since the lowest states are too close to rank with confidence. DFT often gives a metal weak moments that the real one lacks, so this one's may not be real."]}, "run_times": {"this_property": ["PBEsol single point, 3 runs (9 atoms): from 7 s (100 k-points, spin-polarised) to 19 s (968 k-points, spin-polarised) on 4 vCPUs (AMD EPYC), summing to 36 s.", "PBEsol relaxation (9 atoms, 384 k-points, 5 steps): 12 s on 4 vCPUs (AMD EPYC).", "Together these used 3.2 vCPU-minutes."]}}